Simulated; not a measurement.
{"formula": "TlOsOBr4", "space_group": "C2/m", "property": "relaxed structure and formation energy", "method": {"name": "r²SCAN+rVV10", "program": "our DFT code", "known_error": "On layered crystals in our tests, it missed measured formation enthalpies by 0.08 eV per atom and volumes by 1.9% on average. Its competing phases and elements may have used any of our builds. Put on one zero, their energies agreed within 0.13 meV per atom in nine of ten, but about one magnetic run in fifty ended in another state."}, "notes": ["A learned potential took the relaxation's first steps, and DFT finished it. No distortion of lower symmetry was looked for, except any that an order of spins or orbitals brings, so the crystal may be unstable against one.", "The values with spin–orbit coupling rest on a further run, with no atom moved. All the others leave it out. In our tests on six compounds, our DFT code and VASP differed by 0.01 eV per atom on average in the coupling's effect on the formation energy.", "The hull is built from a list of measured and predicted phases of these elements, in the same method. Most of those were relaxed by a learned potential and then loosely by DFT, which in a few left the potential's cell as it was.", "In our tests the cohesive energies of 22 transition metals missed by 0.4 eV per atom on average, and a compound carries its elements' errors in proportion.", "Without spin–orbit coupling, which lowers free atoms of Tl, Pb, Bi and Po, the cohesive energy is too high.", "The states at the Fermi level are averaged over about 0.1 eV.", "A label such as Br1 counts that element's sites, in the structure's order.", "Our list of phases has no other structure of this formula, so none was compared."], "structure": {"cell": {"a": 12.767, "b": 3.702, "c": 7.589, "beta": 108.07}, "sites": [["Tl", "2a", 0, 0, 0], ["Os", "2d", 0, 0.5, 0.5], ["O", "2c", 0, 0, 0.5], ["Br", "4i", 0.353, 0, 0.1899], ["Br", "4i", 0.3591, 0, 0.6661]], "relaxed_in": "r²SCAN+rVV10", "before_relaxation": {"source": "a calculated one, made by putting other elements into a structure from the Materials Project or the Crystallography Open Database and relaxing it with the learned potential PET-OMat", "space_group": "C2/m", "cell": {"a": 13.882, "b": 3.751, "c": 7.805, "beta": 106.96}, "sites": [["Tl", "2a", 0, 0, 0], ["Os", "2d", 0, 0.5, 0.5], ["O", "2c", 0, 0, 0.5], ["Br", "4i", 0.3634, 0, 0.2033], ["Br", "4i", 0.3672, 0, 0.6614]]}}, "values": {"formation_energy_eV_per_atom": -0.656, "energy_above_hull_meV_per_atom": 0, "cohesive_energy_eV_per_atom": 3.47, "band_gap_eV": 0.0, "states_at_fermi_level_per_eV_per_atom": 0.36, "unenhanced_sommerfeld_coefficient_mJ_per_K2_per_mol_of_atoms": 0.84, "density_g_per_cm3": 7.11, "volume_Å3_per_atom": 24.35, "magnetic_order": "none", "formation_energy_with_spin_orbit_eV_per_atom": -0.645, "band_gap_with_spin_orbit_eV": 0.0, "states_at_fermi_level_with_spin_orbit_per_eV_per_atom": 0.29, "dimensions_of_bonding": 2, "is_polar": false, "nearest_neighbours_Å": {"Os–O": 1.85, "Os–Br": 2.5, "Tl–Br": 3.2}, "neighbours": {"Tl": "8 Br (4 at 3.20 and 4 at 3.27 Å) and 2 Tl at 3.70 Å [TlBr₈ cube]", "Os": "2 O at 1.85 Å (180° apart) and 4 Br (2 at 2.50 and 2 at 2.51 Å) [OsO₂Br₄ octahedron]", "O": "2 Os at 1.85 Å (180° apart)", "Br1": "1 Os at 2.51 Å and 2 Tl at 3.27 Å", "Br2": "1 Os at 2.50 Å and 2 Tl at 3.20 Å"}, "shortest_distances_of_other_pairs_Å": {"Os–Os": 3.7}, "lowest_mixture_of_other_formulas": [{"formula": "OsOBr2", "space_group": "Immm", "share_of_atoms": 0.571, "formation_energy_eV_per_atom": -0.595, "structure_is_by_analogy": true}, {"formula": "Tl2Br3", "space_group": "C2/c", "share_of_atoms": 0.238, "formation_energy_eV_per_atom": -0.826, "structure_is_from": "the Materials Project"}, {"formula": "TlBr3", "space_group": "C2/m", "share_of_atoms": 0.191, "formation_energy_eV_per_atom": -0.577, "structure_is_by_analogy": true}], "energy_above_that_mixture_meV_per_atom": -9}, "notes_on_the_results": {"notes": ["Through its 8 Br, Tl shares faces with 2 Tl, and edges with 4 Os. Through its 2 O and 4 Br, Os shares edges with 4 Tl, and corners with 2 Os (Os–O–Os 180°).", "The strongest bonds, judged by their lengths, form layers, and the shortest contact between those is Br–Br at 3.63 Å.", "The formation energy is relative to hcp Tl, hcp Os, O₂ molecules and solid Br₂.", "The relaxed crystal is itself among the listed phases, one built by analogy with a form of TlNbOBr₄.", "No lower state came from starting with parallel or opposed spins. The relaxation ended with a net 0.05 μB in its cell of 7 atoms, which counts as only a trace, so the final run had no spin."]}, "run_times": {"relaxation_and_ground_state": ["Our DFT code, r²SCAN+rVV10 single point, 10 runs: from 5 s (7 atoms, 108 k-points, light settings) to 17 s (14 atoms, 60 k-points, spin-polarised, light settings) on 4 vCPUs, summing to 91 s.", "Our DFT code, r²SCAN+rVV10 single point, 3 runs (14 atoms, spin-polarised, light settings): from 7 s (60 k-points) to 20 s (64 k-points) on 16 vCPUs (AMD EPYC), summing to 35 s.", "Our DFT code, r²SCAN+rVV10 relaxation (7 atoms, 225 k-points, spin-polarised, 8 steps): 5 s on one H100 GPU.", "Our DFT code, r²SCAN+rVV10 relaxation, 2 runs (7 atoms): 11 s (525 k-points, 4 steps) and 20 s (225 k-points, spin-polarised, 8 steps) on 16 vCPUs (AMD EPYC).", "Our DFT code, r²SCAN+rVV10 single point with band energies (7 atoms, 288 k-points, bands at 386 k-points): 16 s on 16 vCPUs (AMD EPYC).", "Our DFT code, r²SCAN+rVV10 single point with density of states (7 atoms, 108 k-points, 864-point k-mesh for the density of states): 12 s on 4 vCPUs (AMD EPYC).", "Our DFT code, r²SCAN+rVV10+SOC single point with density of states (7 atoms, 108 k-points, 864-point k-mesh for the density of states): 4 s on one H100 GPU.", "Together these used 29 vCPU-minutes and 9 s of an H100."]}}